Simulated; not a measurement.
{"formula": "MgRhIn3", "space_group": "Cmcm", "property": "plasma frequency and Fermi velocity", "method": {"name": "r²SCAN", "program": "The DFT code and BoltzTraP2 26.3.1", "known_error": "In our tests on 28 metals, its plasma frequencies missed the measured ones by 13% in the median and were mostly too high, most of all in the magnets Fe and FeSn, at 1.7 and 2.6 times the measured."}, "notes": ["BoltzTraP2 interpolated the bands from 3220 irreducible k-points. The sums over the Fermi surface are at 300 K, without spin–orbit coupling. The plasma frequency is Drude's, unscreened. All electrons are taken to have one mean free path λ, which isn't calculated. Correlations that make electrons heavier are left out."], "structure": {"cell": {"a": 4.228, "b": 9.067, "c": 11.01}, "sites": [["Mg", "4a", 0, 0, 0], ["Rh", "4c", 0, 0.0685, 0.25], ["In", "4c", 0, 0.3769, 0.25], ["In", "8f", 0, 0.3111, 0.609]], "relaxed_in": "r²SCAN", "starting_structure": "a calculated one from the Alexandria database"}, "values": {"plasma_frequency_eV": 5.47, "rms_fermi_velocity_1e5_m_per_s": 8.12, "resistivity_times_mean_free_path_1e-16_ohm_m2": 14.2, "lowest_plasma_frequency_eV": 4.96, "highest_plasma_frequency_eV": 6.34, "resistivity_times_mean_free_path_along_best_axis_1e-16_ohm_m2": 11.2, "resistivity_times_mean_free_path_along_worst_axis_1e-16_ohm_m2": 16.6}, "ground_state": {"method": "r²SCAN", "program": "dft", "energy_above_hull_meV_per_atom": 126, "magnetic_order": "none"}, "notes_on_the_results": {"notes": ["The plasma frequency is 6.34 eV along a, 4.98 along c and 4.96 along b, with a root mean square of 5.47. On their own k-mesh, these sums have 0.37 states per eV and atom at the Fermi level.", "The resistivity times λ is 11.2 × 10⁻¹⁶ Ω m² along a, 16.1 along c and 16.6 along b, with a harmonic mean of 14.2."]}, "run_times": {"this_property": ["r²SCAN single point with band energies, 10 runs (10 atoms, 240 k-points): from 6 s (bands at 88 k-points) to 72 s (bands at 1,610 k-points) on 16 vCPUs, summing to 5.3 min.", "BoltzTraP2, band interpolation and Boltzmann transport, 4 runs (10 atoms, 8 bands): from 8 s (88 irreducible k-points) to 17 s (1,222 irreducible k-points) on 4 vCPUs (AMD EPYC), summing to 42 s.", "BoltzTraP2, band interpolation and Boltzmann transport (10 atoms, 8 bands, 3,220 irreducible k-points): 38 s on 32 vCPUs (AMD EPYC).", "Together these used 1.8 vCPU-hours."]}}